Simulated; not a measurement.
{"formula": "AgCdInSe3", "space_group": "Cm", "property": "piezoelectric response", "method": {"name": "r²SCAN+rVV10, from the Berry phases and stresses of strained cells, the Born charges and the vibrations at Γ, at 0 K, with the response to a field in r²SCAN", "program": "dft", "known_error": "In our tests of r²SCAN on three crystals like wurtzite, d₃₃ was 2 to 20% from the measured one, and a soft crystal's coefficients, or those whose electrons' and atoms' parts largely cancel, can be much further off."}, "notes": ["The coefficients are the independent ones of one domain, in Voigt's notation, with x along a and y in the plane of a and b. e is for a held strain, and d for a free crystal.", "The remaining notes are on the crystal's structure and ground state.", "r²SCAN+rVV10 puts Cu's and Ag's filled d levels too high, so such a compound's gap is typically 0.6 to 1.1 eV too narrow, and can close."], "caution": "Some of these results are doubtful; see the notes after them.", "structure": {"cell": {"a": 14.226, "b": 4.26, "c": 6.13, "beta": 115.66}, "sites": [["Ag", "2a", 0, 0, 0], ["Cd", "2a", 0.3338, 0, 0.3316], ["In", "2a", 0.662, 0, 0.6448], ["Se", "2a", 0.1647, 0, 0.9035], ["Se", "2a", 0.498, 0, 0.2452], ["Se", "2a", 0.8305, 0, 0.5821]], "relaxed_in": "r²SCAN+rVV10", "starting_structure": "a calculated one, made by putting other elements into a structure from the Materials Project or the Crystallography Open Database and relaxing it with the learned potential PET-OMat"}, "values": {"largest_longitudinal_e_C_per_m2": null, "largest_longitudinal_d_pC_per_N": null, "largest_shear_d_pC_per_N": null, "size_of_hydrostatic_d_pC_per_N": null, "largest_longitudinal_g_mV_m_per_N": null, "largest_thickness_coupling_k2_percent": null, "largest_shear_thickness_coupling_k2_percent": null, "largest_clamped_film_e31f_C_per_m2": null, "largest_harvesting_figure_GPa": null, "e_C_per_m2": null, "d_pC_per_N": null}, "ground_state": {"method": "r²SCAN+rVV10", "program": "dft", "energy_above_hull_meV_per_atom": 14, "magnetic_order": "none"}, "notes_on_the_results": {"notes": ["The numbers that follow are only as calculated, and are too unsure to count as results. In r²SCAN+rVV10 the least direct gap is only 0.18 eV, which is too small for us to rely on the response to a field.", "Piezoelectric stress coefficients, with x along a and y in the plane of a and b: e₁₁ = 0.29, e₁₂ = −0.12, e₁₃ = −0.15, e₁₅ = −0.10, e₂₄ = 0.13, e₂₆ = −0.09, e₃₁ = −0.06, e₃₂ = 0.17, e₃₃ = −0.13 and e₃₅ = −0.15 C/m².", "Elastic constants, with the atoms free and no field: C₁₁ = 80.2, C₁₂ = 39.6, C₁₃ = 44.5, C₂₂ = 74.6, C₂₃ = 45.3, C₃₃ = 70.1, C₄₄ = 14.8, C₅₅ = 14.0, C₆₆ = 8.6, C₁₅ = −2.5, C₂₅ = −5.0, C₃₅ = 5.9 and C₄₆ = −4.9 GPa.", "The longitudinal e is largest in size along (x, y, z) = (−0.99, 0.00, 0.13), at −0.31 C/m². Of that, +0.69 comes from the electrons with the atoms held, and −1.00 from the atoms' shifts.", "A plate's most nearly longitudinal thickness vibration has a coupling k² of up to 1.2%, with the plate's normal along (x, y, z) = (−0.99, 0.00, 0.13). Along it, the static permittivity with the cell held is 10.8, and the stiffness against stretching is 81 GPa. A shear thickness vibration's k² is up to 3.7%, with the normal along (x, y, z) = (0.88, 0.00, 0.47). Its motion is along (x, y, z) = (−0.47, 0.00, 0.88), with an e of 0.26 C/m² in size and a stiffness at zero field of 18.8 GPa. The static permittivity along that normal is 10.8.", "In a film that its substrate holds in the plane, the transverse coefficient e₃₁,f, which is the charge on its faces for a stretch in the plane, is up to 0.31 C/m² in size, with the film's normal along (x, y, z) = (0.46, 0.00, 0.89). With that normal, e₃₁,f is +0.31 C/m² for a stretch along (x, y, z) = (0.89, 0.00, −0.46), against +0.24 for one across that. Of the +0.31, −0.74 comes from the electrons with the atoms held, and +1.05 from the atoms' shifts, to which the vibration at 162 cm⁻¹ (62% Se, 22% Cd and 11% In, by kinetic energy) gives +0.54. The harvesting figure e₃₁,f²/ε is up to 1.0 GPa, with the normal along (x, y, z) = (0.46, 0.00, 0.89), where the film's relative permittivity is 11.0.", "In size, the largest longitudinal d is 8.0 pC/N, along (x, y, z) = (−0.99, 0.00, 0.12). The largest voltage coefficient g of a plate with electrodes on its faces, which is d over the free crystal's permittivity, both along its normal, is 80.7 mV m/N, along (x, y, z) = (−0.99, 0.00, 0.13). The largest shear coefficient of any cut is 14.0 pC/N in size, with the field along (x, y, z) = (0.89, 0.00, 0.46), and the shear in a plane that contains the field. The hydrostatic coefficient, which is the polarisation that an equal pressure on all sides gives, is 0.1 pC/N in size."]}, "run_times": {"this_property": ["r²SCAN+rVV10 finite-difference Γ-point phonons with their ground state (6 atoms, 243 k-points): 9.7 min on 16 vCPUs (Intel Xeon).", "r²SCAN DFPT permittivity and Born charges with their ground state (6 atoms, 243 k-points, 1,008-point non-uniform k-mesh for the field's response in a reduced basis): 10 min on 16 vCPUs (Intel Xeon).", "r²SCAN+rVV10 single point with Berry-phase polarisation, 9 runs (6 atoms, 968 k-points): 53 to 91 s each on 16 vCPUs (AMD EPYC), summing to 10 min.", "Together these used 8.0 vCPU-hours."]}}